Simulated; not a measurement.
{"reaction": "Y(SMe)3 → Y(SMe)2 + SMe", "what": "Loss of SMe from tris(methanethiolato)yttrium as a radical, in the gas", "ligands": {"SMe": "methanethiolato"}, "about": "Each species is calculated as one uncharged molecule in vacuum, in its lowest form found, whatever its form in a real solid, liquid or vapour. Molecules are chosen to fill series, and some have never been made.", "series": ["Loss of SMe from M(SMe)3 as a radical, in the gas", "Loss of X from YX3 as a radical, in the gas", "Loss of SMe from Y(SMe)Z2 as a radical, in the gas"], "method": {"program": "The DFT code, in Gaussian basis sets, with all electrons and scalar relativity (X2C).", "structures": "Shapes, conformers and spins were searched with the learned potential OrbMol-v2. The lowest few of each spin were then relaxed in PBE0-D3(BJ), which also gave the harmonic vibrations. That used x2c-TZVPPall on C and H, and the energies' basis on other atoms.", "energies": "Single points on those structures, each with a search for lower electronic states, in x2c-TZVPPall (quadruple zeta from K on) with added diffuse functions, and with no counterpoise correction. Open shells are unrestricted, and so is a singlet where that lowers it. Each species has the spin that is lowest in ωB97M-V, which is the main method. ωB97M(2) is a double hybrid. Its second-order term can fail badly for a partly filled d shell, above all in the first row.", "CCSD(T)": "On restricted Hartree–Fock orbitals, in x2c-TZVPPall, plus MP2's change on going to x2c-QZVPPall with added diffuse functions. Hf to Hg instead have cc-pwCVTZ-PP and cc-pwCVQZ-PP, with core potentials. The valence is correlated, with any shells just under it, and the rest is frozen. It isn't extrapolated to a complete basis.", "thermal_terms": "An ideal gas at 1 bar, of rigid rotors with PBE0-D3(BJ)'s unscaled harmonic vibrations. The entropy of modes under about 100 cm⁻¹ is damped by Grimme's formula. Only one conformer counts, so entropies and free energies of floppy molecules are rough. All the methods share these terms, and the spin–orbit shift.", "charges_and_bond_orders": "Intrinsic charges and spin populations come from the DFT code's own form of intrinsic atomic orbitals, and bond orders are Wiberg–Mayer indices in similar orbitals.", "spin_orbit_coupling": "Its shift is that of self-consistent two-component PBE0, in a triple-zeta basis with spin–orbit core potentials on heavy atoms. A light degenerate radical has its first-order lowering instead, and a free F, Cl or Br atom has its hydride's shift plus that lowering (an atom's from the DFT code's built-in PBE atom)."}, "check_against_measurements": "This reaction counts as unchecked, as the check had too few cases like it. On 30 measured transition metals' bond enthalpies (nearly all to F, Cl or methyl, and none of them to Zr or Hf), ωB97M-V is off by a mean of 18 kJ/mol (4.8%), and passes the marks that were set beforehand.", "check_of_the_search": "Of 139 random reactions that were searched again, with 2.5 times the effort and other random starts, 0 of 263 species and 2 of 32 saddles came out over 4 kJ/mol lower. The largest fall in a barrier was 41 kJ/mol (13%). The reaction enthalpies moved by a mean of 0.1 kJ/mol (0.04%). That leaves out 1 whose repeat hadn't ended.", "products_less_reactants": {"enthalpy_at_298_K_kJ_per_mol": {"ωB97M-V": 376.4, "PBE0-D3(BJ)": 368.1, "r²SCAN-D4": 366.7, "ωB97M(2)": 366.9, "CCSD(T)": 372.9}, "agreement": "The 5 values agree on its sign. They span 10 kJ/mol, or 3% of ωB97M-V's.", "its_parts_kJ_per_mol": {"ωB97M-V electronic energy": 388.1, "spin–orbit shift": -2.1, "PBE0-D3(BJ) zero-point energy": -9.4, "heating to 298 K": -0.2}, "PBE0-D3(BJ)_entropy_at_298_K_J_per_mol_K": 173, "ωB97M-V_Gibbs_energy_at_1_bar_kJ_per_mol": {"298 K": 325, "500 K": 287, "700 K": 248}, "D3(BJ)_dispersion's_part_of_PBE0's_value_kJ_per_mol": 12.4}, "the_broken_bond_in_PBE0-D3(BJ)": {"ligand": "SMe", "distances_Å": {"Y–S": 2.531}, "bond_order": 0.99, "relaxed_force_constant_N_per_m": 163, "ligand's_intrinsic_charge_e": -0.35, "ligand's_Bader_charge_e": -0.66, "electronic_energy_to_part_the_unrelaxed_fragments_kJ_per_mol": 384, "their_relaxation_afterwards_kJ_per_mol": {"the rest": -2, "the ligand": -3}}, "ceilings_on_the_rate": {"method": "A rough ceiling, as no path was searched: the equilibrium constant, times the rate at which the two products would rejoin if every collision of hard spheres 5 Å across did so, and at most kT/h. A barrier to rejoining, a change of spin or the need to line up makes the real rate lower, perhaps by powers of ten. It's the forward rate alone, in the high-pressure limit, so a small molecule at a reactor's pressure can be far slower, and a surface far faster. The rates aren't checked against measurements, and an error of 10 kJ/mol changes one 8-fold at 300 °C. The methods share their entropies, whose error can be tenfold too, and isn't in the spread.", "200 °C": {"log10_of_the_rate_per_s": {"ωB97M-V": -22.4, "PBE0-D3(BJ)": -21.5, "r²SCAN-D4": -21.3, "ωB97M(2)": -21.3, "CCSD(T)": -22.0}, "spread_across_methods_in_powers_of_ten": 1.1, "in_ωB97M-V": {"set_by": "the products' parting", "ΔH_kJ_per_mol": 375, "log10_of_the_prefactor_of_exp(−ΔH/RT)_per_s": 19.0}}, "300 °C": {"log10_of_the_rate_per_s": {"ωB97M-V": -15.1, "PBE0-D3(BJ)": -14.3, "r²SCAN-D4": -14.2, "ωB97M(2)": -14.2, "CCSD(T)": -14.8}, "spread_across_methods_in_powers_of_ten": 0.9, "in_ωB97M-V": {"set_by": "the products' parting", "ΔH_kJ_per_mol": 374, "log10_of_the_prefactor_of_exp(−ΔH/RT)_per_s": 19.0}}, "400 °C": {"log10_of_the_rate_per_s": {"ωB97M-V": -9.9, "PBE0-D3(BJ)": -9.3, "r²SCAN-D4": -9.2, "ωB97M(2)": -9.2, "CCSD(T)": -9.7}, "spread_across_methods_in_powers_of_ten": 0.8, "in_ωB97M-V": {"set_by": "the products' parting", "ΔH_kJ_per_mol": 373, "log10_of_the_prefactor_of_exp(−ΔH/RT)_per_s": 19.0}}}, "species": [{"species": "Y(SMe)3", "name": "tris(methanethiolato)yttrium", "formula": "C3H9S3Y", "spin": "singlet", "starts_relaxed": {"by the learned potential": 32, "by DFT, until clearly higher": 2}, "in_PBE0-D3(BJ)": {"bonds_to_the_centre": [{"ligand": "SMe", "count": 3, "distances_Å": {"Y–S": 2.531}, "bond_order": 0.99, "relaxed_force_constant_N_per_m": 163, "ligand's_intrinsic_charge_e": -0.35}], "angles_degrees": {"S–Y–S": [120]}, "centre's_charge_e": {"intrinsic": 1.06, "Bader": 1.98}, "dipole_moment_D": 0.04, "highest_filled_level_eV": -6.78, "orbital_gap_eV": 4.79, "zero_point_energy_kJ_per_mol": 303.7, "entropy_at_298_K_J_per_mol_K": 479, "strongest_harmonic_infrared_bands_[cm⁻¹,km/mol]": [[365, 215], [716, 10], [1366, 20], [2989, 54], [3107, 62]], "atoms_Å": "Y 0.000 0.000 0.000; C -1.408 0.899 2.650; S 0.349 0.442 2.467; H -1.977 0.836 1.711; H -1.886 0.231 3.364; H -1.482 1.924 3.007; C -1.637 -0.185 -2.665; S -2.287 0.315 -1.035; H -0.565 -0.429 -2.653; H -2.168 -1.069 -3.013; H -1.778 0.626 -3.377; C 3.050 -0.735 0.009; S 1.934 -0.779 -1.434; H 3.454 -1.730 0.187; H 2.556 -0.410 0.935; H 3.867 -0.042 -0.184"}}, {"species": "Y(SMe)2", "name": "bis(methanethiolato)yttrium", "formula": "C2H6S2Y", "spin": "doublet", "⟨S²⟩_in_ωB97M-V": 0.75, "starts_relaxed": {"by the learned potential": 32, "by DFT, until clearly higher": 3}, "in_PBE0-D3(BJ)": {"bonds_to_the_centre": [{"ligand": "SMe", "count": 1, "distances_Å": {"Y–S": 2.515}, "bond_order": 0.99, "relaxed_force_constant_N_per_m": 167, "ligand's_intrinsic_charge_e": -0.37}, {"ligand": "SMe", "count": 1, "distances_Å": {"Y–S": 2.503}, "bond_order": 1.03, "relaxed_force_constant_N_per_m": 171, "ligand's_intrinsic_charge_e": -0.31}], "angles_degrees": {"S–Y–S": [126]}, "centre's_charge_e": {"intrinsic": 0.68, "Bader": 1.36}, "centre's_intrinsic_spin_population": 0.99, "dipole_moment_D": 2.04, "highest_filled_level_eV": -4.45, "orbital_gap_eV": 2.4, "zero_point_energy_kJ_per_mol": 200.9, "entropy_at_298_K_J_per_mol_K": 408, "strongest_harmonic_infrared_bands_[cm⁻¹,km/mol]": [[364, 91], [1422, 25], [2857, 68], [2928, 22], [3098, 44]], "atoms_Å": "Y 0.000 0.000 0.000; C -2.964 -0.080 -0.334; S -1.810 -0.442 -1.690; H -2.468 0.162 0.629; H -3.599 -0.943 -0.138; H -3.581 0.781 -0.581; C 1.991 -0.557 -2.138; S 2.463 -0.120 -0.431; H 2.385 0.186 -2.829; H 2.383 -1.541 -2.387; H 0.901 -0.601 -2.313"}}, {"species": "SMe", "name": "methanethiyl radical", "formula": "CH3S", "smiles": "C[S]", "spin": "doublet", "⟨S²⟩_in_ωB97M-V": 0.753}], "run_times": ["search over shapes, conformers and spins, with the learned potential OrbMol-v2, 3 runs (5 to 16 atoms): 11 to 103 s each on 4 vCPUs (AMD EPYC, Intel Xeon).", "PBE0-D3(BJ) relaxations and vibrations, in the DFT code (16 atoms): 232 s on 8 vCPUs (AMD EPYC).", "single points in four functionals, with PBE0's charges and bond orders, in the DFT code (16 atoms): 340 s on 8 vCPUs (Intel Xeon).", "PBE0-D3(BJ) relaxations and vibrations, in the DFT code, 2 runs (5 to 11 atoms): 32 to 700 s each on 4 vCPUs (AMD EPYC).", "single points in four functionals, with PBE0's charges and bond orders, in the DFT code, 2 runs (5 to 11 atoms): 24 to 328 s each on 4 vCPUs (AMD EPYC).", "PBE0 single points without and with spin–orbit coupling, in the DFT code (16 atoms): 22 s on 8 vCPUs (AMD EPYC).", "CCSD(T) in a triple-zeta basis, and MP2 in a quadruple-zeta one, in the DFT code, 2 runs (11 to 16 atoms): 341 to 471 s each on 16 vCPUs (AMD EPYC).", "PBE0 single points without and with spin–orbit coupling, in the DFT code, 2 runs (5 to 11 atoms): 11 to 147 s each on 4 vCPUs (AMD EPYC).", "CCSD(T) in a triple-zeta basis, and MP2 in a quadruple-zeta one, in the DFT code (5 atoms): 15 s on 4 vCPUs (AMD EPYC).", "PBE0-D3(BJ) single points of the two unrelaxed fragments, in the DFT code (11 atoms): 23 s on 4 vCPUs (AMD EPYC)."]}